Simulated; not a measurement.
{"formula": "CoNi4Zn5", "space_group": "P4/mmm", "property": "Bader charges", "method": {"name": "r²SCAN, with Bader's analysis of the density", "program": "our DFT code", "known_error": "In our tests on over 100 crystals, our DFT code's and VASP's mean charges of an element differed by 0.01 e in the median, and by about 0.3 e at most, in perchlorates, where our DFT code's match a calculation with all the electrons."}, "notes": ["Sites are numbered by element in the order of the structure's list, and are given only where an element's atoms differ by 0.05 e or more.", "A Bader charge is not an oxidation state: in a salt it's usually smaller, and in an alloy it also counts how the atoms share the space.", "Our own script averages the atoms' charges, and gives any maximum of the density on a bond between two like atoms of a non-metal or metalloid to those atoms.", "Electrons between the atoms, as in an electride, count as an atom's unless the density has a maximum there.", "The remaining notes are on the crystal's structure and ground state.", "r²SCAN puts the magnetic metals Cr, Fe and Co too low in energy beside many of their compounds, so one that has been made can seem unstable, most of all where that element is among its competing phases.", "r²SCAN can give a metal moments that are too large, or that the real one lacks, and can choose the wrong order."], "caution": "The crystal's structure or ground state is in some doubt; see the notes after the results.", "structure": {"cell": {"a": 2.681, "c": 16.253}, "sites": [["Co", "1a", 0, 0, 0], ["Ni", "2g", 0, 0, 0.2033], ["Ni", "2g", 0, 0, 0.401], ["Zn", "1d", 0.5, 0.5, 0.5], ["Zn", "2h", 0.5, 0.5, 0.1051], ["Zn", "2h", 0.5, 0.5, 0.3024]], "relaxed_in": "r²SCAN", "starting_structure": "a calculated one from the Alexandria database"}, "values": {"mean_charges_e": {"Co": -0.04, "Ni": -0.24, "Zn": 0.2}, "charges_of_unlike_sites_e": {"Zn1": 0.23, "Zn2": 0.15, "Zn3": 0.23}, "mean_basin_volumes_Å3": {"Co": 12.3, "Ni": 12.0, "Zn": 11.3}}, "ground_state": {"method": "r²SCAN", "program": "our DFT code", "energy_above_hull_meV_per_atom": 20, "magnetic_order": "ferromagnetic", "kind_of_order_is_decided_in_this_method": false}, "notes_on_the_results": {"notes": ["The remaining notes are on the crystal's structure and ground state.", "The crystal's relaxation moved far from the starting structure.", "The magnetic order is undecided, since the lowest states are too close to rank with confidence."]}, "run_times": {"this_property": ["Our DFT code, r²SCAN single point with Bader charges (10 atoms, 784 k-points, spin-polarised): 3.0 min on 4 vCPUs (Intel Xeon)."]}}